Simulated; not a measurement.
{"formula": "C6H6As2Cl4N2", "space_group": "P-1", "property": "Bader charges", "method": {"name": "r²SCAN+rVV10, with Bader's analysis of the density", "program": "our DFT code", "known_error": "In our tests on over 100 crystals, our DFT code's and VASP's mean charges of an element differed by 0.01 e in the median, and by about 0.3 e at most, in perchlorates, where our DFT code's match a calculation with all the electrons."}, "notes": ["Sites are numbered by element in the order of the structure's list, and are given only where an element's atoms differ by 0.05 e or more.", "A Bader charge is not an oxidation state: in a salt it's usually smaller, and in an alloy it also counts how the atoms share the space.", "Our own script averages the atoms' charges, and gives any maximum of the density on a bond between two like atoms of a non-metal or metalloid to those atoms.", "The remaining notes are on the crystal's structure and ground state.", "In a crystal of molecules, the gap in r²SCAN+rVV10 was typically 35 to 45% narrower than by G₀W₀ in our tests."], "structure": {"cell": {"a": 7.845, "b": 8.098, "c": 10.556, "alpha": 68.22, "beta": 68.71, "gamma": 80.01}, "sites": [["C", "2i", 0.095, 0.2325, 0.1938], ["C", "2i", 0.1191, 0.2222, 0.3207], ["C", "2i", 0.1699, 0.1012, 0.1315], ["C", "2i", 0.2177, 0.0768, 0.387], ["C", "2i", 0.2529, 0.0566, 0.5218], ["C", "2i", 0.2669, 0.9608, 0.2033], ["H", "2i", 0.0163, 0.3442, 0.1427], ["H", "2i", 0.0598, 0.3238, 0.3699], ["H", "2i", 0.1389, 0.1141, 0.5915], ["H", "2i", 0.1534, 0.1083, 0.0325], ["H", "2i", 0.2757, 0.9168, 0.5808], ["H", "2i", 0.3748, 0.1279, 0.4944], ["As", "2i", 0.3068, 0.6893, 0.0725], ["As", "2i", 0.4838, 0.7083, 0.3033], ["N", "2i", 0.2854, 0.9493, 0.3277], ["N", "2i", 0.3655, 0.8181, 0.1617], ["Cl", "2i", 0.0051, 0.6949, 0.1806], ["Cl", "2i", 0.2647, 0.5326, 0.4753], ["Cl", "2i", 0.3036, 0.9075, 0.8691], ["Cl", "2i", 0.3814, 0.5089, 0.8014]], "relaxed_in": "r²SCAN+rVV10", "starting_structure": "a measured one from the Crystallography Open Database"}, "values": {"mean_charges_e": {"C": 0.24, "H": 0.07, "As": 1.45, "N": -1.37, "Cl": -0.51}, "charges_of_unlike_sites_e": {"C1": -0.03, "C2": -0.02, "C3": 0.02, "C4": 0.55, "C5": -0.02, "C6": 0.95, "H1": 0.09, "H2": 0.09, "H3": 0.05, "H4": 0.11, "H5": 0.05, "H6": 0.05, "Cl1": -0.49, "Cl2": -0.5, "Cl3": -0.49, "Cl4": -0.56}, "mean_basin_volumes_Å3": {"C": 10.1, "H": 6.7, "As": 18.7, "N": 13.3, "Cl": 31.1}}, "ground_state": {"method": "r²SCAN+rVV10", "program": "our DFT code", "energy_above_hull_meV_per_atom": 206, "magnetic_order": "none"}, "notes_on_the_results": {"notes": ["The remaining notes are on the crystal's structure and ground state.", "Its volume ends 6% smaller than in the measured structure from which it began. The calculation leaves out thermal and zero-point expansion."]}, "run_times": {"this_property": ["Our DFT code, r²SCAN+rVV10 single point with Bader charges (40 atoms, 72 k-points): 34 s on 16 vCPUs (AMD EPYC)."]}}